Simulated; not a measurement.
{"formula": "Sc2HfCo9", "space_group": "R-3m", "property": "Bader charges", "method": {"name": "r²SCAN, with Bader's analysis of the density", "program": "our DFT code", "known_error": "In our tests on over 100 crystals, our DFT code's and VASP's mean charges of an element differed by 0.01 e in the median, and by about 0.3 e at most, in perchlorates, where our DFT code's match a calculation with all the electrons."}, "notes": ["Sites are numbered by element in the order of the structure's list, and are given only where an element's atoms differ by 0.05 e or more.", "A Bader charge is not an oxidation state: in a salt it's usually smaller, and in an alloy it also counts how the atoms share the space.", "Our own script averages the atoms' charges, and gives any maximum of the density on a bond between two like atoms of a non-metal or metalloid to those atoms.", "Electrons between the atoms, as in an electride, count as an atom's unless the density has a maximum there.", "The values leave out spin–orbit coupling.", "The remaining notes are on the crystal's structure and ground state.", "r²SCAN puts the magnetic metals Cr, Fe and Co too low in energy beside many of their compounds, so one that has been made can seem unstable, most of all where that element is among its competing phases.", "r²SCAN can give a metal moments that are too large, or that the real one lacks, and can choose the wrong order."], "structure": {"cell": {"a": 4.801, "c": 23.702}, "sites": [["Sc", "6c", 0, 0, 0.1417], ["Hf", "3a", 0, 0, 0], ["Co", "3b", 0, 0, 0.5], ["Co", "6c", 0, 0, 0.3325], ["Co", "18h", 0.1665, 0.8335, 0.2504]], "relaxed_in": "r²SCAN", "starting_structure": "a calculated one from the Alexandria database"}, "values": {"mean_charges_e": {"Sc": 1.49, "Hf": 1.63, "Co": -0.51}, "charges_of_unlike_sites_e": {"Co1": -0.7, "Co2": -0.42, "Co3": -0.51}, "mean_basin_volumes_Å3": {"Sc": 10.4, "Hf": 14.2, "Co": 13.6}}, "ground_state": {"method": "r²SCAN", "program": "our DFT code", "energy_above_hull_meV_per_atom": 39, "magnetic_order": "ferromagnetic"}, "run_times": {"this_property": ["Our DFT code, r²SCAN single point with Bader charges (12 atoms, 500 k-points, spin-polarised): 37 s on 16 vCPUs (AMD EPYC)."]}}